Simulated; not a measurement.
{"formula": "Ti4CrRu3", "space_group": "P4/mmm", "property": "magnetic ground state among collinear orders", "method": {"name": "r²SCAN", "program": "dft", "known_error": "On metals of V to Ni other than oxides and halides in our tests, it told rightly whether a magnet has a net moment or is an antiferromagnet in 82 of 96, made strong magnets' net moments 14% too large on average, and gave moments to 13 of 22 that have no magnetic order. Its competing phases and elements may have used any of our builds. Put on one zero, their energies agreed within 0.13 meV per atom in nine of ten, but about one magnetic run in fifty ended in another state."}, "notes": ["The moments are spins alone, and a site's is that within a sphere whose radius is about 0.4 of its atom's shortest bond.", "A label such as Ti1 counts that element's sites, in the structure's order.", "r²SCAN puts the magnetic metals Cr, Fe and Co too low in energy beside many of their compounds, so one that has been made can seem unstable, most of all where that element is among its competing phases.", "Plain r²SCAN's moments in the antiferromagnetic metals that we tested were about right where the measured ones are large, but 1 to 2 μB too high where those are about 2 μB or less. Plain r²SCAN also gives moments, small or large, to many metals that have no magnetic order."], "caution": "Some of these results are doubtful; see the notes after them.", "structure": {"cell": {"a": 3.06, "c": 12.324}, "sites": [["Ti", "2g", 0, 0, 0.1263], ["Ti", "2g", 0, 0, 0.3749], ["Cr", "1c", 0.5, 0.5, 0], ["Ru", "1d", 0.5, 0.5, 0.5], ["Ru", "2h", 0.5, 0.5, 0.2514]], "relaxed_in": "r²SCAN", "starting_structure": "a calculated one from the Alexandria database"}, "values": {"magnetic_order": "antiferromagnetic", "kind_of_order_is_decided_in_this_method": false, "net_moment_μB_per_formula_unit": 0.0, "site_moments_μB": {"Ti1": [0.31, -0.31], "Ti2": [0.03, -0.03], "Cr": [1.99, -1.99], "Ru2": [0.07, -0.07]}, "list_of_orders": [{"order": "the ground state's order (spins opposed in none of the Cr–Cr pairs at 3.06 Å, none at 4.33 Å and all at 12.32 Å)", "energy_meV_per_magnetic_atom": -6.1}, {"order": "spins opposed in none of the Cr–Cr pairs at 3.06 Å, none at 4.33 Å and half at 12.32 Å", "energy_meV_per_magnetic_atom": -1.7}, {"order": "parallel spins", "energy_meV_per_magnetic_atom": 0}, {"order": "spins opposed in 1/4 of the Cr–Cr pairs at 3.06 Å, half at 4.33 Å and none at 12.32 Å", "energy_meV_per_magnetic_atom": 36}, {"order": "spins opposed in all of the Cr–Cr pairs at 3.06 Å, none at 4.33 Å and all at 12.32 Å", "energy_meV_per_magnetic_atom": 177}]}, "ground_state": {"method": "r²SCAN", "program": "dft", "energy_above_hull_meV_per_atom": 23}, "notes_on_the_results": {"notes": ["By their coarse meshes of k-points, the list's energies can be several meV off.", "The magnetic order is undecided, since the lowest states are too close to rank with confidence. One of them has a net moment of 1.4 μB per formula unit, and the values are for another. Spins are parallel out to 12.24 Å, and opposed in all of the Cr–Cr pairs at 12.32 Å and in none at 12.62 Å. The spins form alternating (001) layers, 12.3 Å apart.", "This is the lowest state found from 14 collinear starts. The list's distances and energies, per Cr, are from rougher runs with fewer k-points, on the structure relaxed from parallel spins. With the full k-points, and relaxed only where that promised a gain, this state lies 1.8 meV per Cr below parallel spins. Relaxing this order promised next to no gain, so its structure is the one to which the parallel start relaxed. The list leaves out further states, from +47 up."]}}